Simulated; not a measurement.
{"formula": "Y2O3", "space_group": "Ia-3", "property": "a dopant's or impurity's charge states, levels and formation energy", "of": {"defect": "Ru on Y's site", "site": ["Y", "8a", 0, 0, 0]}, "series": ["Guests on Y's site in Y2O3 (Ia-3)", "Ru on Y's site in different crystals"], "results": {"r²SCAN": {"method": {"name": "r²SCAN supercell at one k-point, searched from several starting structures in PBEsol, corrected for its size, and set against HSE06's band edges", "program": "VASP 6.6.1 for the supercells and the alignment of the band edges, and our DFT code for the host's permittivities, gap in HSE06 and competing phases, with our own scripts for the search, the relaxations and the size correction", "known_error": "As it's run here, against 33 measured levels of 4d and 5d metals on a site (21 in Si or Ge), this method was 0.18 eV off on average, or 14% of the gap (35% at worst), and mostly too high, where guessing mid-gap is 26% off. Any that it didn't find in the gap (5) count as at its edge. That passed our mark. The tests of the method as it's run here weren't blind: the calculation, and our rules for which values count, were refined after results on those cases had been seen, though nothing was fitted to them. Formation energies were checked only for 8 interstitial 3d metals in Si, and were 0.43 eV (16%) from measured ones on average, and mostly too low.", "formation_energies": "They are VASP's, all lowered by 0.13 eV, which is our DFT code's difference from it on single points at a charge of +1, each with its own elements. That is because VASP's PAW files here are lighter. At a charge of +4 the shifted energy still lies about 0.12 eV above our DFT code's."}, "values": {"host_band_gap_in_HSE06_eV": 5.65, "stable_charges": [4, 3, 2, 1, 0, -1, -3, -4], "further_charges_may_be_stable": true, "transition_levels": [{"charges": "+4/+3", "above_valence_band_eV": 0.0, "below_conduction_band_eV": 5.65}, {"charges": "+3/+2", "above_valence_band_eV": 0.24, "below_conduction_band_eV": 5.41}, {"charges": "+2/+1", "above_valence_band_eV": 2.13, "below_conduction_band_eV": 3.52}, {"charges": "+1/0", "above_valence_band_eV": 3.06, "below_conduction_band_eV": 2.6}, {"charges": "0/-1", "above_valence_band_eV": 3.88, "below_conduction_band_eV": 1.77}, {"charges": "-1/-3", "above_valence_band_eV": 5.15, "below_conduction_band_eV": 0.5}, {"charges": "-3/-4", "above_valence_band_eV": 5.49, "below_conduction_band_eV": 0.16}], "formation_energy_with_fermi_level_at_valence_band_top_eV": {"+5": -3.45, "+4": -3.79, "+3": -3.78, "+2": -3.54, "+1": -1.41, "0": 1.65, "-2": 10.76, "-3": 15.83, "-4": 21.32, "-5": 27.28}, "formation_energy_with_fermi_level_in_mid_gap_eV": 1.42, "growth_for_these_energies": {"favours_the_defect": "most", "chemical_potentials_from_elements_at_0_K_eV": {"Ru": 0.0, "Y": -6.74}, "in_equilibrium_with": ["elemental Ru", "solid Y₅Ru₂O₁₂ (structure by analogy)"]}, "unpaired_electrons": {"+4": 1, "+3": 2, "+2": 3, "+1": 2, "0": 1, "-1": 0, "-3": 2, "-4": 1}}, "bader_charges": {"method": "Bader's partition of r²SCAN's density in our DFT code, on VASP's structures and spins, in units of e. They are usually much smaller than formal charges.", "by_the_cell's_charge": {"+4": {"guest": 2.34, "atom_that_it_replaces": 2.22, "nearest_neighbours": [{"element": "O", "count": 6, "mean_charge": -1.13, "in_the_perfect_crystal": -1.47}]}, "+3": {"guest": 2.25, "atom_that_it_replaces": 2.22, "nearest_neighbours": [{"element": "O", "count": 6, "mean_charge": -1.19, "in_the_perfect_crystal": -1.47}]}, "+2": {"guest": 2.14, "atom_that_it_replaces": 2.22, "nearest_neighbours": [{"element": "O", "count": 6, "mean_charge": -1.26, "in_the_perfect_crystal": -1.47}]}, "+1": {"guest": 1.85, "atom_that_it_replaces": 2.22, "nearest_neighbours": [{"element": "O", "count": 6, "mean_charge": -1.31, "in_the_perfect_crystal": -1.47}]}, "0": {"guest": 1.49, "atom_that_it_replaces": 2.22, "nearest_neighbours": [{"element": "O", "count": 6, "mean_charge": -1.36, "in_the_perfect_crystal": -1.47}]}, "−1": {"guest": 1.06, "atom_that_it_replaces": 2.22, "nearest_neighbours": [{"element": "O", "count": 6, "mean_charge": -1.39, "in_the_perfect_crystal": -1.47}]}, "−3": {"guest": 0.12, "atom_that_it_replaces": 2.22, "nearest_neighbours": [{"element": "O", "count": 3, "mean_charge": -1.4, "in_the_perfect_crystal": -1.47}]}, "−4": {"guest": -0.36, "atom_that_it_replaces": 2.22, "nearest_neighbours": [{"element": "O", "count": 2, "mean_charge": -1.39, "in_the_perfect_crystal": -1.47}]}}}, "second_code": {"method": "Our DFT code repeated the stable states in r²SCAN as single points on VASP's structures and spins, with its own PAW files and its own energies of the elements. It then searched each for a lower electronic state, with the spin free and the atoms held. The structures, the band edges, any change in a larger supercell and any hydrogen-like estimate are taken from the first calculation, so those aren't checked.", "levels_above_valence_band": {"(+4/+3)": {"VASP_eV": 0.0, "dft_eV": 0.05, "difference_as_percent_of_the_gap": 0.9}, "(+3/+2)": {"VASP_eV": 0.24, "dft_eV": 0.28, "difference_as_percent_of_the_gap": 0.6}, "(+2/+1)": {"VASP_eV": 2.13, "dft_eV": 2.17, "difference_as_percent_of_the_gap": 0.7}, "(+1/0)": {"VASP_eV": 3.06, "dft_eV": 3.1, "difference_as_percent_of_the_gap": 0.8}, "(0/−1)": {"VASP_eV": 3.88, "dft_eV": 3.95, "difference_as_percent_of_the_gap": 1.2}, "(−1/−3)": {"VASP_eV": 5.15, "dft_eV": 5.12, "difference_as_percent_of_the_gap": -0.6}, "(−3/−4)": {"VASP_eV": 5.49, "dft_eV": 5.47, "difference_as_percent_of_the_gap": -0.4}}, "formation_energy_from_the_elements_in_mid_gap": {"VASP_eV": 8.29, "dft_eV": 8.15, "difference_as_percent": -1.6}, "search_by_charge": {"+4": "It found no state more than 0.05 eV lower.", "+3": "It found no state more than 0.05 eV lower.", "+2": "It found no state more than 0.05 eV lower.", "+1": "It found no state more than 0.05 eV lower.", "0": "It found no state more than 0.05 eV lower.", "−1": "It found no state more than 0.05 eV lower.", "−3": "It found no state more than 0.05 eV lower.", "−4": "It found no state more than 0.05 eV lower."}}, "g0w0": {"method": "Our DFT code ran G₀W₀ from r²SCAN, without spin–orbit coupling, on the host's own cell, with a k-mesh of 2×2×2, and on the defect's closed shells, with the supercell's 80 sites and one k-point. A closed shell's quasiparticle gives the level with the atoms held, and our own code corrects that for the cell's size, taking its charge as a point. VASP's energy of the relaxation that follows is added where an electron leaves, and subtracted where one arrives. A level that takes several electrons at once is the mean of its steps. These levels weren't converged in the cell's size or checked against measurements, and a d or f level can depend strongly on the functional from which G₀W₀ starts.", "host's_gap_eV": 6.19, "levels": {"(0/−1)": {"r²SCAN's_level_as_percent_of_HSE06's_gap": 69, "G₀W₀'s_level_above_its_valence_band_eV": 4.36, "as_percent_of_its_gap": 70, "steps": [{"from_charge": -1, "to_charge": 0, "G₀W₀'s_level_with_the_atoms_held_eV": 3.39, "r²SCAN's_relaxation_energy_eV": 0.97}]}}}}, "HSE06": {"method": {"name": "HSE06 supercell at one k-point, with the atoms relaxed from where r²SCAN left them after a search in PBEsol, and also from where the other hybrid did, and corrected for its size", "program": "Our DFT code, after the semilocal runs in VASP 6.6.1, with our own scripts for the search, the relaxations and the size correction", "known_error": "As it's run here, against 33 measured levels of 4d and 5d metals on a site (21 in Si or Ge), this method was 0.12 eV off on average, or 10% of the gap (32% at worst), and mostly too high, where guessing mid-gap is 26% off. Any that it didn't find in the gap (6) count as at its edge. That passed our mark. The tests of the method as it's run here weren't blind: the calculation, and our rules for which values count, were refined after results on those cases had been seen, though nothing was fitted to them."}, "values": {"host_band_gap_eV": 5.65, "stable_charges": [2, 1, 0, -1, -3, -4], "further_charges_may_be_stable": true, "transition_levels": [{"charges": "+2/+1", "above_valence_band_eV": 1.84, "below_conduction_band_eV": 3.81}, {"charges": "+1/0", "above_valence_band_eV": 2.88, "below_conduction_band_eV": 2.77}, {"charges": "0/-1", "above_valence_band_eV": 3.83, "below_conduction_band_eV": 1.83}, {"charges": "-1/-3", "above_valence_band_eV": 5.16, "below_conduction_band_eV": 0.5}, {"charges": "-3/-4", "above_valence_band_eV": 5.61, "below_conduction_band_eV": 0.05}], "capture_of_a_carrier": {"charge_before": 0, "captures": "hole", "zero_phonon_line_eV": 2.88, "relaxation_energy_eV": 0.98, "mean_phonon_energy_meV": 65, "huang_rhys_factor": 15.0, "classical_barrier_to_nonradiative_capture_eV": 0.92, "emission_peak_if_radiative_eV": 1.9, "emission_width_at_300_K_eV": 0.65}}}, "DD-RSH-CAM": {"method": {"name": "DD-RSH-CAM supercell at one k-point, with the atoms relaxed from where r²SCAN left them after a search in PBEsol, and corrected for its size", "program": "Our DFT code, after the semilocal runs in VASP 6.6.1, with our own scripts for the search, the relaxations and the size correction", "known_error": "As it's run here, against 31 measured levels of 4d and 5d metals on a site (21 in Si or Ge), this method was 0.17 eV off on average, or 13% of the gap (32% at worst), and mostly too high, where guessing mid-gap is 25% off. Any that it didn't find in the gap (6) count as at its edge. That passed our mark. It gave no value for 2 more. The tests of the method as it's run here weren't blind: the calculation, and our rules for which values count, were refined after results on those cases had been seen, though nothing was fitted to them."}, "values": {"host_band_gap_eV": 7.08, "stable_charges": [4, 3, 2, 1, 0, -1, -2, -3, -4, -5], "transition_levels": [{"charges": "+4/+3", "above_valence_band_eV": 0.63, "below_conduction_band_eV": 6.45}, {"charges": "+3/+2", "above_valence_band_eV": 0.83, "below_conduction_band_eV": 6.25}, {"charges": "+2/+1", "above_valence_band_eV": 2.66, "below_conduction_band_eV": 4.42}, {"charges": "+1/0", "above_valence_band_eV": 3.75, "below_conduction_band_eV": 3.33}, {"charges": "0/-1", "above_valence_band_eV": 4.79, "below_conduction_band_eV": 2.29}, {"charges": "-1/-2", "above_valence_band_eV": 5.81, "below_conduction_band_eV": 1.28}, {"charges": "-2/-3", "above_valence_band_eV": 6.56, "below_conduction_band_eV": 0.52}, {"charges": "-3/-4", "above_valence_band_eV": 6.94, "below_conduction_band_eV": 0.14}, {"charges": "-4/-5", "above_valence_band_eV": 7.04, "below_conduction_band_eV": 0.04}], "capture_of_a_carrier": {"charge_before": 0, "captures": "hole", "zero_phonon_line_eV": 3.75, "relaxation_energy_eV": 1.09, "mean_phonon_energy_meV": 66, "huang_rhys_factor": 16.4, "classical_barrier_to_nonradiative_capture_eV": 1.63, "emission_peak_if_radiative_eV": 2.66, "emission_width_at_300_K_eV": 0.68}}}}, "formation_energy_from_the_elements_in_mid_gap": {"about": "The guest comes from its element at 0 K, and any atom that it replaces returns to its own, so no compound limits their chemical potentials. The Fermi level is in the middle of HSE06's gap, and each method has its own lowest charge there. The elements have r²SCAN's structures and magnetic orders in each method, but for weak moments and moves worth under 0.05 eV, and any change that r²SCAN found in a larger supercell is added in each. Unless it's noted otherwise, the r²SCAN and rev-vdW-DF2 values are VASP's, shifted by our DFT code's difference from it on single points in r²SCAN. The HSE06 value comes from the same code and supercells as its levels, with no dispersion forces. The rev-vdW-DF2 value comes from single points in VASP on r²SCAN's structures and spins, at each charge within 0.5 eV of the lowest in r²SCAN. HSE06's and rev-vdW-DF2's formation energies haven't been checked against measurements. HSE06's value rests on elemental Ru and Y, and a hybrid is poorly suited to a metal with partly filled d bands.", "r²SCAN": {"program": "VASP, shifted towards our DFT code", "charge": 1, "energy_eV": 8.15}, "HSE06": {"program": "our DFT code", "charge": 1, "energy_eV": 7.91, "by_charge_with_fermi_level_at_valence_band_top_eV": {"+2": 3.24, "+1": 5.08, "0": 7.96, "−1": 11.79, "−3": 22.11, "−4": 27.71}}, "rev-vdW-DF2": {"program": "VASP, shifted towards our DFT code", "charge": 1, "energy_eV": 8.38}, "agreement": {"on_the_sign": "they agree", "spread_eV": 0.47, "spread_as_percent_of_the_mean_size": 6}}, "explaining_quantities": {"about": "These are for the first supercell, and the charges that came out stable, except those whose energy is only an estimate. Each functional relaxes from the last one's structure, and stops once it's predicted to gain under 8 meV more (16 in r²SCAN, after its first step), so distances may be a few hundredths of an Å off its own minimum, or still the last one's. One k-point can split bonds that should be equal, by as much as 6% for a soft centre in a narrow gap, and so a splitting of that size doesn't show a real distortion. A guest's move off its site may be false too. Orbitals are Kohn–Sham ones at the supercell's one k-point, which misses the band edges, and count from that functional's own valence-band top with no correction for the cell's charge, so they aren't transition levels. The nearest atoms needn't all be bonded.", "host_band_edges_on_r²SCAN's_structure_with_the_mean_potentials_aligned": {"r²SCAN": {"valence_band_top_eV": 0.0, "conduction_band_bottom_eV": 4.67}, "HSE06": {"valence_band_top_eV": -0.74, "conduction_band_bottom_eV": 4.92}}, "host_static_permittivity_in_r²SCAN_principal_values": [12.8, 12.8, 12.8], "r²SCAN": {"moments_and_shares": "within VASP's atomic spheres", "nearest_atoms_of_the_replaced_atom_Å": {"O": [2.28, 2.28, 2.28, 2.28, 2.28, 2.28]}, "by_charge": {"+4": {"no_atom_moved_in_this_functional": true, "nearest_atoms_Å": {"O": [1.93, 1.93, 1.93, 1.93, 1.93, 1.93]}, "guest_off_its_site_Å": 0.0, "largest_move_of_a_host_atom_Å": 0.4, "the_cell's_moment_μB": 1, "moment_on_the_guest_μB": 0.98, "highest_filled_orbital": {"eV": -0.11, "percent_on_the_guest": 15}, "lowest_empty_orbital": {"eV": 0.03, "percent_on_the_guest": 40}}, "+3": {"nearest_atoms_Å": {"O": [1.95, 1.95, 1.96, 1.96, 1.97, 1.97]}, "guest_off_its_site_Å": 0.0, "largest_move_of_a_host_atom_Å": 0.37, "the_cell's_moment_μB": 2, "moment_on_the_guest_μB": 1.59, "highest_filled_orbital": {"eV": -0.06, "percent_on_the_guest": 26}, "lowest_empty_orbital": {"eV": 0.07, "percent_on_the_guest": 40}}, "+2": {"no_atom_moved_in_this_functional": true, "nearest_atoms_Å": {"O": [2.0, 2.0, 2.01, 2.01, 2.01, 2.01]}, "guest_off_its_site_Å": 0.0, "largest_move_of_a_host_atom_Å": 0.3, "the_cell's_moment_μB": 3, "moment_on_the_guest_μB": 2.19, "highest_filled_orbital": {"eV": 0.0, "percent_on_the_guest": 34}, "lowest_empty_orbital": {"eV": 1.77, "percent_on_the_guest": 72}}, "+1": {"no_atom_moved_in_this_functional": true, "nearest_atoms_Å": {"O": [2.07, 2.07, 2.07, 2.07, 2.07, 2.07]}, "guest_off_its_site_Å": 0.0, "largest_move_of_a_host_atom_Å": 0.23, "the_cell's_moment_μB": 2, "moment_on_the_guest_μB": 1.64, "highest_filled_orbital": {"eV": 1.81, "percent_on_the_guest": 74}, "lowest_empty_orbital": {"eV": 2.56, "percent_on_the_guest": 78}}, "0": {"no_atom_moved_in_this_functional": true, "nearest_atoms_Å": {"O": [2.12, 2.12, 2.12, 2.12, 2.2, 2.21]}, "guest_off_its_site_Å": 0.0, "largest_move_of_a_host_atom_Å": 0.18, "the_cell's_moment_μB": 1, "moment_on_the_guest_μB": 0.88, "highest_filled_orbital": {"eV": 2.44, "percent_on_the_guest": 80}, "lowest_empty_orbital": {"eV": 3.25, "percent_on_the_guest": 83}}, "-1": {"nearest_atoms_Å": {"O": [2.25, 2.25, 2.26, 2.26, 2.26, 2.26]}, "guest_off_its_site_Å": 0.0, "largest_move_of_a_host_atom_Å": 0.08, "the_cell's_moment_μB": 0, "highest_filled_orbital": {"eV": 2.92, "percent_on_the_guest": 85}, "lowest_empty_orbital": {"eV": 4.91, "percent_on_the_guest": 65}}, "-3": {"nearest_atoms_Å": {"O": [2.17, 2.19], "Y": [3.0, 3.0, 3.03]}, "guest_off_its_site_Å": 1.14, "largest_move_of_a_host_atom_Å": 0.36, "the_cell's_moment_μB": 2, "moment_on_the_guest_μB": 1.94, "highest_filled_orbital": {"eV": 3.42, "percent_on_the_guest": 83}, "lowest_empty_orbital": {"eV": 4.87, "percent_on_the_guest": 72}}, "-4": {"nearest_atoms_Å": {"O": [2.09, 2.93], "Y": [2.75, 2.95, 2.97]}, "guest_off_its_site_Å": 1.31, "largest_move_of_a_host_atom_Å": 0.44, "the_cell's_moment_μB": 1, "moment_on_the_guest_μB": 1.1, "highest_filled_orbital": {"eV": 3.66, "percent_on_the_guest": 81}, "lowest_empty_orbital": {"eV": 4.99, "percent_on_the_guest": 79}}}}, "HSE06": {"moments_and_shares": "Hirshfeld's and Voronoi's, in our DFT code", "nearest_atoms_of_the_replaced_atom_Å": {"O": [2.28, 2.28, 2.28, 2.28, 2.28, 2.28]}, "by_charge": {"+2": {"nearest_atoms_Å": {"O": [1.98, 1.98, 1.98, 1.99, 1.98, 1.99]}, "guest_off_its_site_Å": 0.0, "largest_move_of_a_host_atom_Å": 0.33, "the_cell's_moment_μB": 3, "moment_on_the_guest_μB": 2.17, "highest_filled_orbital": {"eV": -0.09, "percent_on_the_guest": 8}, "lowest_empty_orbital": {"eV": 3.04, "percent_on_the_guest": 65}}, "+1": {"guest_off_its_site_Å": 0.0, "largest_move_of_a_host_atom_Å": 0.24, "the_cell's_moment_μB": 2, "moment_on_the_guest_μB": 1.62, "highest_filled_orbital": {"eV": 1.49, "percent_on_the_guest": 62}, "lowest_empty_orbital": {"eV": 3.95, "percent_on_the_guest": 71}}, "0": {"no_atom_moved_in_this_functional": true, "nearest_atoms_Å": {"O": [2.12, 2.12, 2.12, 2.12, 2.2, 2.21]}, "guest_off_its_site_Å": 0.0, "largest_move_of_a_host_atom_Å": 0.18, "the_cell's_moment_μB": 1, "moment_on_the_guest_μB": 0.87, "highest_filled_orbital": {"eV": 2.09, "percent_on_the_guest": 70}, "lowest_empty_orbital": {"eV": 4.7, "percent_on_the_guest": 74}}, "-1": {"nearest_atoms_Å": {"O": [2.26, 2.26, 2.26, 2.26, 2.26, 2.26]}, "guest_off_its_site_Å": 0.0, "largest_move_of_a_host_atom_Å": 0.08, "the_cell's_moment_μB": 0, "highest_filled_orbital": {"eV": 2.74, "percent_on_the_guest": 78}, "lowest_empty_orbital": {"eV": 6.02, "percent_on_the_guest": 1}}, "-3": {"nearest_atoms_Å": {"O": [2.2, 2.21], "Y": [3.02, 3.02, 3.05]}, "guest_off_its_site_Å": 1.11, "largest_move_of_a_host_atom_Å": 0.37, "the_cell's_moment_μB": 2, "moment_on_the_guest_μB": 1.93, "highest_filled_orbital": {"eV": 3.48, "percent_on_the_guest": 75}, "lowest_empty_orbital": {"eV": 6.03, "percent_on_the_guest": 6}}, "-4": {"nearest_atoms_Å": {"O": [2.09, 2.92], "Y": [2.74, 2.92, 2.97]}, "guest_off_its_site_Å": 1.33, "largest_move_of_a_host_atom_Å": 0.44, "the_cell's_moment_μB": 1, "moment_on_the_guest_μB": 1.07, "highest_filled_orbital": {"eV": 3.8, "percent_on_the_guest": 73}, "lowest_empty_orbital": {"eV": 6.1, "percent_on_the_guest": 3}}}}, "DD-RSH-CAM": {"moments_and_shares": "Hirshfeld's and Voronoi's, in our DFT code", "nearest_atoms_of_the_replaced_atom_Å": {"O": [2.28, 2.28, 2.28, 2.28, 2.28, 2.28]}, "by_charge": {"+4": {"nearest_atoms_Å": {"O": [1.86, 1.86, 1.91, 1.92, 2.04]}, "guest_off_its_site_Å": 0.25, "largest_move_of_a_host_atom_Å": 0.57, "the_cell's_moment_μB": 5, "moment_on_the_guest_μB": 2.12, "highest_filled_orbital": {"eV": -0.14, "percent_on_the_guest": 0}, "lowest_empty_orbital": {"eV": 3.61, "percent_on_the_guest": 5}}, "+3": {"nearest_atoms_Å": {"O": [1.86, 1.94, 1.95, 1.96, 1.98, 2.07]}, "guest_off_its_site_Å": 0.14, "largest_move_of_a_host_atom_Å": 0.47, "the_cell's_moment_μB": 2, "moment_on_the_guest_μB": 2.25, "highest_filled_orbital": {"eV": -0.12, "percent_on_the_guest": 0}, "lowest_empty_orbital": {"eV": 3.79, "percent_on_the_guest": 2}}, "+2": {"nearest_atoms_Å": {"O": [1.97, 1.97, 1.97, 1.97, 1.98, 1.97]}, "guest_off_its_site_Å": 0.0, "largest_move_of_a_host_atom_Å": 0.33, "the_cell's_moment_μB": 3, "moment_on_the_guest_μB": 2.36, "highest_filled_orbital": {"eV": -0.11, "percent_on_the_guest": 0}, "lowest_empty_orbital": {"eV": 4.97, "percent_on_the_guest": 68}}, "+1": {"nearest_atoms_Å": {"O": [2.04, 2.05, 2.05, 2.05, 2.05, 2.05]}, "guest_off_its_site_Å": 0.0, "largest_move_of_a_host_atom_Å": 0.25, "the_cell's_moment_μB": 2, "moment_on_the_guest_μB": 1.72, "highest_filled_orbital": {"eV": 1.28, "percent_on_the_guest": 57}, "lowest_empty_orbital": {"eV": 6.05, "percent_on_the_guest": 72}}, "0": {"nearest_atoms_Å": {"O": [2.12, 2.12, 2.13, 2.13, 2.19, 2.19]}, "guest_off_its_site_Å": 0.0, "largest_move_of_a_host_atom_Å": 0.17, "the_cell's_moment_μB": 1, "moment_on_the_guest_μB": 0.92, "highest_filled_orbital": {"eV": 1.73, "percent_on_the_guest": 65}, "lowest_empty_orbital": {"eV": 6.75, "percent_on_the_guest": 71}}, "-1": {"nearest_atoms_Å": {"O": [2.26, 2.26, 2.26, 2.27, 2.26, 2.27]}, "guest_off_its_site_Å": 0.0, "largest_move_of_a_host_atom_Å": 0.08, "the_cell's_moment_μB": 0, "highest_filled_orbital": {"eV": 2.49, "percent_on_the_guest": 79}, "lowest_empty_orbital": {"eV": 7.47, "percent_on_the_guest": 1}}, "-2": {"nearest_atoms_Å": {"O": [2.52, 2.52, 2.53, 2.53, 2.53, 2.53]}, "guest_off_its_site_Å": 0.0, "largest_move_of_a_host_atom_Å": 0.26, "the_cell's_moment_μB": 3, "moment_on_the_guest_μB": 2.71, "highest_filled_orbital": {"eV": 3.57, "percent_on_the_guest": 84}, "lowest_empty_orbital": {"eV": 7.51, "percent_on_the_guest": 4}}, "-3": {"nearest_atoms_Å": {"O": [2.25, 2.25], "Y": [3.11, 3.11, 3.11]}, "guest_off_its_site_Å": 1.01, "largest_move_of_a_host_atom_Å": 0.38, "the_cell's_moment_μB": 2, "moment_on_the_guest_μB": 2.21, "highest_filled_orbital": {"eV": 4.25, "percent_on_the_guest": 44}, "lowest_empty_orbital": {"eV": 7.48, "percent_on_the_guest": 5}}, "-4": {"nearest_atoms_Å": {"O": [2.09, 2.9], "Y": [2.75, 2.91, 2.98]}, "guest_off_its_site_Å": 1.31, "largest_move_of_a_host_atom_Å": 0.47, "the_cell's_moment_μB": 1, "moment_on_the_guest_μB": 1.29, "highest_filled_orbital": {"eV": 4.45, "percent_on_the_guest": 46}, "lowest_empty_orbital": {"eV": 7.57, "percent_on_the_guest": 2}}, "-5": {"nearest_atoms_Å": {"O": [2.09, 2.88], "Y": [2.75, 2.93, 2.98]}, "guest_off_its_site_Å": 1.32, "largest_move_of_a_host_atom_Å": 0.46, "the_cell's_moment_μB": 2, "moment_on_the_guest_μB": 1.29, "highest_filled_orbital": {"eV": 4.86, "percent_on_the_guest": 0}, "lowest_empty_orbital": {"eV": 7.54, "percent_on_the_guest": 2}}}}}, "structure": {"host": {"relaxed_in": "r²SCAN", "relaxed_by": "our DFT code", "cell": {"a": 10.609}, "sites": [["Y", "8a", 0, 0, 0], ["Y", "24d", 0.2826, 0, 0.25], ["O", "48e", 0.0983, 0.1408, 0.6299]], "starting_structure": "a measured one from the Crystallography Open Database"}, "defect_in_r²SCAN": {"supercell_vectors_Å": [[0.0, 0.0, -10.609], [0.0, 10.609, 0.0], [10.609, 0.0, 0.0]], "the_16_nearest_atoms_from_the_guest_by_charge_Å": {"+4": [["O", 1.29, 1.22, -0.74], ["O", -1.29, -1.22, 0.74], ["O", 1.22, -0.74, 1.3], ["O", -1.22, 0.74, -1.3], ["O", -0.75, 1.3, 1.23], ["O", 0.74, -1.3, -1.23], ["Y", -2.68, 2.31, 0.02], ["Y", -2.31, -0.02, 2.68], ["Y", 2.68, -2.31, -0.02], ["Y", 0.02, -2.68, 2.31], ["Y", -0.02, 2.68, -2.31], ["Y", 2.31, 0.01, -2.68], ["Y", 3.02, 0.07, 2.68], ["Y", 0.07, 2.68, 3.02], ["Y", 2.68, 3.02, 0.07], ["Y", -3.02, -0.07, -2.69]], "+3": [["O", -1.31, -1.24, 0.76], ["O", 1.31, 1.23, -0.76], ["O", 1.25, -0.78, 1.3], ["O", -1.25, 0.77, -1.3], ["O", -0.79, 1.31, 1.24], ["O", 0.79, -1.31, -1.24], ["Y", -0.03, 2.65, -2.28], ["Y", 0.03, -2.65, 2.28], ["Y", -2.29, -0.02, 2.67], ["Y", -2.66, 2.29, 0.02], ["Y", 2.29, 0.01, -2.67], ["Y", 2.66, -2.3, -0.02], ["Y", 0.06, 2.66, 3.0], ["Y", -0.05, -2.67, -3.01], ["Y", 3.01, 0.06, 2.67], ["Y", -3.01, -0.06, -2.68]], "+2": [["O", -0.82, 1.33, 1.26], ["O", 0.82, -1.33, -1.26], ["O", 1.33, 1.26, -0.82], ["O", -1.33, -1.26, 0.82], ["O", 1.26, -0.83, 1.33], ["O", -1.27, 0.83, -1.33], ["Y", -2.27, -0.02, 2.64], ["Y", 0.02, -2.64, 2.27], ["Y", 2.27, 0.02, -2.65], ["Y", 2.64, -2.27, -0.02], ["Y", -2.64, 2.27, 0.02], ["Y", -0.02, 2.64, -2.27], ["Y", 3.0, 0.05, 2.66], ["Y", -3.0, -0.05, -2.66], ["Y", 2.66, 3.0, 0.05], ["Y", -2.66, -3.0, -0.06]], "+1": [["O", 1.35, 1.28, -0.88], ["O", -0.89, 1.36, 1.29], ["O", -1.36, -1.29, 0.88], ["O", 0.89, -1.36, -1.29], ["O", 1.29, -0.89, 1.36], ["O", -1.29, 0.89, -1.36], ["Y", 2.26, 0.02, -2.63], ["Y", 2.62, -2.27, -0.02], ["Y", -2.27, -0.02, 2.63], ["Y", 0.02, -2.63, 2.26], ["Y", -0.02, 2.63, -2.27], ["Y", -2.63, 2.26, 0.02], ["Y", 2.98, 0.04, 2.64], ["Y", 2.64, 2.98, 0.04], ["Y", 0.04, 2.64, 2.98], ["Y", -0.04, -2.64, -2.98]], "0": [["O", 1.39, 1.3, -0.92], ["O", -1.4, -1.31, 0.91], ["O", 1.32, -0.93, 1.38], ["O", -1.32, 0.92, -1.38], ["O", -0.98, 1.44, 1.35], ["O", 0.98, -1.45, -1.35], ["Y", -0.02, 2.6, -2.25], ["Y", 0.02, -2.61, 2.24], ["Y", -2.25, 0.0, 2.61], ["Y", 2.25, 0.0, -2.61], ["Y", -2.62, 2.26, 0.03], ["Y", 2.61, -2.27, -0.03], ["Y", 2.63, 2.97, 0.03], ["Y", 0.02, 2.63, 2.97], ["Y", 2.98, 0.03, 2.63], ["Y", -2.98, -0.03, -2.64]], "-1": [["O", -1.01, 1.48, 1.37], ["O", 1.37, -1.01, 1.48], ["O", 1.48, 1.37, -1.01], ["O", -1.37, 1.02, -1.48], ["O", -1.48, -1.37, 1.02], ["O", 1.02, -1.48, -1.37], ["Y", 0.01, -2.6, 2.25], ["Y", 2.25, 0.01, -2.6], ["Y", 2.6, -2.25, -0.01], ["Y", -2.25, 0.0, 2.6], ["Y", -2.6, 2.25, 0.01], ["Y", -0.01, 2.6, -2.25], ["Y", 2.97, 0.01, 2.63], ["Y", -2.63, -2.97, -0.01], ["Y", -0.01, -2.62, -2.97], ["Y", -2.97, -0.01, -2.63]], "-3": [["O", -1.8, 0.92, 0.76], ["O", 0.98, 0.71, -1.81], ["O", 0.77, -1.83, 0.93], ["Y", -0.51, 1.88, 2.28], ["Y", 1.92, 2.24, -0.53], ["Y", 2.29, -0.56, 1.91], ["O", -2.17, 0.57, -2.38], ["O", -2.37, -2.21, 0.6], ["O", 0.63, -2.41, -2.19], ["O", 0.38, 3.3, 0.78], ["O", 0.79, 0.33, 3.32], ["O", 3.33, 0.74, 0.36], ["Y", -0.62, 1.94, -2.93], ["Y", -2.92, -0.67, 1.98], ["Y", 2.0, -2.97, -0.64], ["Y", -3.26, 1.6, -0.71]], "-4": [["O", -1.63, 0.45, 1.18], ["O", 1.37, 0.18, -1.56], ["Y", 2.12, 1.75, -0.19], ["O", -1.97, 0.07, -2.17], ["Y", -0.34, 1.41, -2.57], ["Y", -0.28, 1.4, 2.61], ["O", 1.11, -2.48, 1.37], ["O", 0.6, 2.86, 1.18], ["Y", -2.97, 1.08, -0.43], ["Y", 2.49, -1.09, 2.2], ["O", -2.13, -2.73, 0.92], ["O", 0.87, -2.93, -1.88], ["O", 3.54, 0.22, 0.68], ["O", -1.96, 2.82, -1.39], ["Y", -2.69, -1.19, 2.3], ["O", 1.01, -0.17, 3.6]]}}}, "notes": {"on all the methods": ["Charges from +5 to −5 were calculated, in a supercell of 80 atoms whose images lie 10.6 Å apart. There, at one mean-value k-point, away from Γ, VASP relaxed 203 defect structures with PBEsol, and then, with r²SCAN, the best at each charge that the defect held. A relaxation stops, often at its first step in the second functional, once it is predicted to gain under 4 meV more in the first or 8 meV in the second (16 after its first step), and that gain is counted. One that runs out of steps may have up to 50 meV left. The size correction (after Kumagai and Oba) uses a static permittivity of 12.8. Of the structures in PBEsol, 60 began from random distortions on the reported site, at charges of +5, +4, +3, +2, +1, 0, −1, −2, −3, −4 and −5, and one of these came to no usable end. Where PBEsol left other forms near the best there, the lowest few were relaxed in r²SCAN too. Last, eleven in PBEsol began from the best structure of a nearby charge. That stage found no clearly lower state that is counted. Each of two sites of Y had its own search through the charges. The numbers here are for the site Y1, on which the defect costs least in r²SCAN, to within 0.05 eV, at a charge of 0.", "With r²SCAN, VASP also ran the states that are stable or nearly so in a larger supercell, of 160 atoms whose images lie 15.0 Å apart, but at a charge of +3, a carrier that was held in the first cell didn't stay localised there by our test, which can be too strict. So they all keep the first cell's energies, of which that state's is less sure than usual.", "The levels on the other site are only for information, and are from r²SCAN's energies, counted from HSE06's valence-band top.", "Only the nearest neighbours are listed, so longer bonds may be left out.", "An element's sites are numbered in the order in which the structure lists them.", "Every value leaves out spin–orbit coupling, which in r²SCAN hardly changes the host's gap.", "The host was relaxed with its symmetry kept. On a coarser k-mesh that both codes took, VASP's gap with the supercell's PAW files differs from our DFT code's in HSE06 by −0.007 eV (−0.1%), and in DD-RSH-CAM by −0.018 eV (−0.3%).", "DD-RSH-CAM's share of exact exchange comes from the electronic permittivity in r²SCAN, and wasn't made self-consistent. Fitted to the screening in the random-phase approximation on r²SCAN's bands, its inverse range is 1.37 Å⁻¹.", "The search can still miss a lower structure. In 91 settled defects of a random sample, twelve further random starting structures at each charge that they held lowered the least energy at some Fermi level by over 0.1 eV in 11, in r²SCAN's first supercell. The median of those falls was 0.4 eV (17% of the gap), and the largest 1.9 eV. Counting unstable charges too, 27 of 424 states fell by over 0.1 eV. This record's values include no such further random structures.", "To scale any error here, 0.1 eV is 1.8% of this crystal's gap in HSE06. The tests and other runs of ours that the methods' notes cite mostly used earlier builds of the programs."], "on r²SCAN": ["Aligned by the mean electrostatic potential, HSE06's valence-band top lies 0.74 eV below r²SCAN's, and its conduction-band bottom 0.24 eV above r²SCAN's, whose gap is 4.67 eV with the supercell's settings. Unless it is said below, a deep level stays put while those edges move, so its depth changes by that edge's shift.", "The level (−1/−3) takes more than one electron at once, but there the charge −2 lies 0.08 eV higher, so near that a negative U isn't shown.", "At a charge of −1, it has 6 O at 2.26 Å, where Y had 6 O at 2.28 Å. At a charge of 0, with one unpaired electron and 85% of the atoms' spin on one Ru, it has 6 O at 2.12 to 2.21 Å, where Y had 6 O at 2.28 Å. At a charge of +1, with two unpaired electrons and 83% of the atoms' spin on one Ru, it has 6 O at 2.07 Å, where Y had 6 O at 2.28 Å. At a charge of +2, with three unpaired electrons and 76% of the atoms' spin on one Ru, it has 6 O at 2.01 Å, where Y had 6 O at 2.28 Å.", "Of that relaxation, 0.33 eV is the correction for the cell's size, mostly for the ions' polarisation beyond it. The motion and its forces are only those within the cell. By the forces that set off that motion, the phonons' mean energy is 64 meV, and so the Huang–Rhys factor is 13. That makes the band 0.54 eV wide at half its height in the cold, and 0.59 eV at 300 K. The two states' parabolas cross 1.5 eV up, which is the classical barrier to capture without light. Any error in HSE06's gap passes into these energies. Stiff modes rule the phonons' mean energy, so the Huang–Rhys factor is a lower bound. This isn't the light of a transition within Ru's own d or f shells, which wasn't calculated. The hole is taken from its band's edge, though by this method it first traps itself in this crystal, by 0.51 eV, which would lower the zero-phonon line by as much. In our tests of an earlier version of this method in GaN, emission peaks were 0.15 to 0.9 eV too low, or 4 to 26% of its gap.", "Where Ru has a partly filled d or f shell, its levels are less sure, since r²SCAN misplaces such a shell. That near the valence-band top, and at so high a charge, (+4/+3) and (+3/+2) may not lie in the gap at all, given the error of the correction for the cell's size. That near the conduction-band bottom, and at so high a charge, (−3/−4) may not lie in the gap at all, given the error of the correction for the cell's size.", "O₂ is taken as no richer than at 1000 K and 1 bar, and all else is at 0 K. With the Fermi level less than 1.77 eV above the valence-band top, or less than 0.38 eV below the conduction-band bottom, its energy is below zero, so it would form until it had pushed the Fermi level back.", "At a charge of +5 and −5, where it isn't stable, the last carriers may be the band's own, which only so small a cell holds near the defect. The size correction reaches 3.3 eV, so the energy at a charge of +5, +4, −4 and −5 is less sure. The level (+4/+3) lies inside r²SCAN's own valence band, and would leave the gap if it moved with that edge to HSE06's. The level (+3/+2) lies inside r²SCAN's own valence band, and would leave the gap if it moved with that edge to HSE06's. The level (−3/−4) lies inside r²SCAN's own conduction band, and would leave the gap if it moved with that edge to HSE06's. By this method, the last hole at a charge of +4 and +3 is bound hardly more deeply, if at all, than one that traps itself in the perfect crystal, which gains 0.51 eV with its self-interaction avoided. So it may belong or pass to the host, and those charges may not be stable. By this method, the last electron at a charge of −3 and −4 is bound hardly more deeply, if at all, than one that traps itself in the perfect crystal, which gains perhaps 0.41 eV with its self-interaction avoided. So it may belong or pass to the host, and those charges may not be stable. The charge +3 is stable by only 0.12 eV, which is within this method's error, so it may not be stable at all. Its structure at a charge of +4, +3 and −4 isn't described here, and may differ by bonds that are broken or made. HSE06 often makes so wide a gap too narrow, by a few tenths of an eV or, in the widest, by over 2 eV, so levels may lie further from one edge or both than is given, and one just inside the true gap may be missed. The edges' error also passes into the formation energies of charged states, and of those with a shallow or localised carrier.", "The chemical potentials rest on energies at 0 K in r²SCAN, by our DFT code, of the elements, the host and any competing phases, each relaxed within its symmetry and searched for lower magnetic states in small cells. Those phases were picked from lists of known and predicted crystals by earlier calculations and learned potentials' estimates, so one may have been missed. Unmeasured cells that seem to be only the host with a little of the guest weren't counted.", "The potentials depend on a compound of which our lists have no measured structure. If it isn't really so stable, the defect would usually cost less."], "on HSE06": ["Our DFT code then relaxed the perfect cell and 14 of the defect's structures in HSE06, on the same lattice. The perfect cell's atoms hardly moved. The valence-band top and the gap of 5.65 eV are HSE06's by our DFT code for the crystal's own cell, whose atoms were relaxed likewise, but on a k-mesh and with its symmetry kept. That hardly changed the gap.", "At each structure's end our DFT code searched for a lower electronic state, with the net spin free. The atoms were held in that search, so it can miss a state that is lower only once they have moved. For the states that count it found none more than 0.03 eV lower.", "At a charge of +4 the defect was also relaxed from the structure and spin that it has in DD-RSH-CAM, which gave no clearly lower state that it holds tightly. At a charge of −2 the defect was also relaxed from the structure and spin that it has in DD-RSH-CAM, which gave no clearly lower state that it holds tightly.", "As the Fermi level rises through the gap, the defect's charge goes from +2 to +1, then 0, then −1, then −3, then −4. (+2/+1) lies 1.84 eV above the valence-band top and 3.81 eV below the conduction-band bottom. (+1/0) lies 2.88 eV above the valence-band top and 2.77 eV below the conduction-band bottom. (0/−1) lies 3.83 eV above the valence-band top and 1.83 eV below the conduction-band bottom. (−1/−3) lies 5.16 eV above the valence-band top and 0.50 eV below the conduction-band bottom. It takes more than one electron at once, but there the charge −2 lies 0.02 eV higher, so near that a negative U isn't shown. (−3/−4) lies 5.61 eV above the valence-band top and 0.05 eV below the conduction-band bottom.", "At a charge of −1, it has 6 O at 2.26 Å, where Y had 6 O at 2.28 Å. At a charge of 0, with one unpaired electron and 84% of the atoms' spin on one Ru, it has 6 O at 2.12 to 2.21 Å, where Y had 6 O at 2.28 Å. At a charge of +2, with three unpaired electrons and 73% of the atoms' spin on one Ru, it has 6 O at 1.98 Å, where Y had 6 O at 2.28 Å.", "The defect's own relaxation in HSE06 gained 0.28 eV at +5, 0.17 eV at +4, 0.12 eV at +3, 0.03 eV at +2, 0.01 eV at +1, 0.00 eV at 0, 0.00 eV at −1, 0.03 eV at −2, 0.02 eV at −3, 0.02 eV at −4 and 0.03 eV at −5.", "At a charge of 0 the defect can capture a hole from the valence-band top, which frees 2.88 eV. The atoms then move, by 1.4 amu^½ Å in mass-weighted distance, and give 0.98 eV to phonons, so the emission peaks at 1.90 eV. Of that relaxation, 0.36 eV is the correction for the cell's size, mostly for the ions' polarisation beyond it. The motion and its forces are only those within the cell. By the forces that set off that motion, the phonons' mean energy is 65 meV, and so the Huang–Rhys factor is 15. That makes the band 0.60 eV wide at half its height in the cold, and 0.65 eV at 300 K. The two states' parabolas cross 0.92 eV up, which is the classical barrier to capture without light. Any error in HSE06's gap passes into these energies. Stiff modes rule the phonons' mean energy, so the Huang–Rhys factor is a lower bound. This isn't the light of a transition within Ru's own d or f shells, which wasn't calculated. This hybrid's light, as it's calculated here, wasn't checked against measurement.", "Where Ru has a partly filled d or f shell, its levels are less sure, since its starting structures and spins come from semilocal functionals, and a hybrid too can misplace such a shell. That near the conduction-band bottom, and at so high a charge, (−3/−4) may not lie in the gap at all, given the error of the correction for the cell's size.", "In the study in r²SCAN, the last electron at a charge of −3 and −4 is bound hardly more deeply, if at all, than one that traps itself in the perfect crystal, which gains perhaps 0.41 eV with its self-interaction avoided. So it may belong or pass to the host, and those charges may not be stable. HSE06 often makes so wide a gap too narrow, by a few tenths of an eV or, in the widest, by over 2 eV, so levels may lie further from one edge or both than is given, and one just inside the true gap may be missed."], "on DD-RSH-CAM": ["Our DFT code then relaxed the perfect cell and twelve of the defect's structures in DD-RSH-CAM, on the same lattice. The perfect cell's atoms moved by up to 0.01 Å, which gained 0.03 eV, and the defect's structures were given the same moves beforehand. The valence-band top and the gap of 7.08 eV are DD-RSH-CAM's by our DFT code for the crystal's own cell, whose atoms were relaxed likewise, but on a k-mesh and with its symmetry kept. That hardly changed the gap. DD-RSH-CAM's share of exact exchange falls from 100% at short range to 27% at long range, which is the inverse of the crystal's electronic permittivity, and is half way between at 0.3 Å.", "At each structure's end our DFT code searched for a lower electronic state, with the net spin free. The atoms were held in that search, so it can miss a state that is lower only once they have moved. At a charge of +5 it found a state 0.72 eV lower, with a net moment of 2.0 μB, which isn't counted, since the host's atoms take moments in it. At a charge of +4 the state that counts is that search's, with five unpaired electrons, and lies 0.14 eV below the state with one unpaired electron from which the search began, which is part of its gain on relaxing. At a charge of −2 the state that counts is that search's, with three unpaired electrons, and lies 0.45 eV below the state with one unpaired electron from which the search began, which is part of its gain on relaxing.", "As the Fermi level rises through the gap, the defect's charge goes from +4 to +3, then +2, then +1, then 0, then −1, then −2, then −3, then −4, then −5. (+4/+3) lies 0.63 eV above the valence-band top and 6.45 eV below the conduction-band bottom. (+3/+2) lies 0.83 eV above the valence-band top and 6.25 eV below the conduction-band bottom. (+2/+1) lies 2.66 eV above the valence-band top and 4.42 eV below the conduction-band bottom. (+1/0) lies 3.75 eV above the valence-band top and 3.33 eV below the conduction-band bottom. (0/−1) lies 4.79 eV above the valence-band top and 2.29 eV below the conduction-band bottom. (−1/−2) lies 5.81 eV above the valence-band top and 1.28 eV below the conduction-band bottom. (−2/−3) lies 6.56 eV above the valence-band top and 0.52 eV below the conduction-band bottom. (−3/−4) lies 6.94 eV above the valence-band top and 0.14 eV below the conduction-band bottom. (−4/−5) lies 7.04 eV above the valence-band top and 0.04 eV below the conduction-band bottom.", "That puts (+4/+3) 5.65 eV, (+3/+2) 5.41 eV, (+2/+1) 3.52 eV, (+1/0) 2.60 eV, (0/−1) 1.77 eV, (−1/−3) 0.50 eV and (−3/−4) 0.16 eV below HSE06's conduction-band bottom.", "At a charge of −1, it has 6 O at 2.26 Å, where Y had 6 O at 2.28 Å. At a charge of 0, with one unpaired electron and 91% of the atoms' spin on one Ru, it has 6 O at 2.12 to 2.19 Å, where Y had 6 O at 2.28 Å. At a charge of −2, with three unpaired electrons and 90% of the atoms' spin on one Ru, it has 6 O at 2.53 Å, where Y had 6 O at 2.28 Å. At a charge of +1, with two unpaired electrons and 86% of the atoms' spin on one Ru, it has 6 O at 2.05 Å, where Y had 6 O at 2.28 Å. At a charge of −3, with two unpaired electrons and 77% of the atoms' spin on one Ru, it has 3 O at 2.25 Å, where Y had 6 O at 2.28 Å (of which 3 O are now 3.22 Å away), and lies 1.0 Å off the site.", "The defect's own relaxation in DD-RSH-CAM gained 0.82 eV at +5, 1.21 eV at +4, 0.64 eV at +3, 0.09 eV at +2, 0.03 eV at +1, 0.02 eV at 0, 0.01 eV at −1, 0.53 eV at −2, 0.10 eV at −3, 0.05 eV at −4 and 0.06 eV at −5.", "At a charge of 0 the defect can capture a hole from the valence-band top, which frees 3.75 eV. The atoms then move, by 1.4 amu^½ Å in mass-weighted distance, and give 1.09 eV to phonons, so the emission peaks at 2.66 eV. Of that relaxation, 0.37 eV is the correction for the cell's size, mostly for the ions' polarisation beyond it. The motion and its forces are only those within the cell. By the forces that set off that motion, the phonons' mean energy is 66 meV, and so the Huang–Rhys factor is 16. That makes the band 0.63 eV wide at half its height in the cold, and 0.68 eV at 300 K. The two states' parabolas cross 1.6 eV up, which is the classical barrier to capture without light. Any error in DD-RSH-CAM's gap passes into these energies. Stiff modes rule the phonons' mean energy, so the Huang–Rhys factor is a lower bound. This isn't the light of a transition within Ru's own d or f shells, which wasn't calculated. This hybrid's light, as it's calculated here, wasn't checked against measurement.", "Where Ru has a partly filled d or f shell, its levels are less sure, since its starting structures and spins come from semilocal functionals, and a hybrid too can misplace such a shell. That near the conduction-band bottom, and at so high a charge, (−3/−4) and (−4/−5) may not lie in the gap at all, given the error of the correction for the cell's size. At a charge of −5 the correction for the cell's size is 3.5 eV. It takes the charge as a point, and hasn't been tested here at so high a charge, so what rests on that state is less sure than usual.", "The charges +3 and −4 are stable by 0.10 eV at most, which is within this method's error, so they may not all be stable. In the study in r²SCAN, the last hole at a charge of +4 and +3 is bound hardly more deeply, if at all, than one that traps itself in the perfect crystal, which gains 0.51 eV with its self-interaction avoided. So it may belong or pass to the host, and those charges may not be stable. In the study in r²SCAN, the last electron at a charge of −2, −4 and −5 is bound hardly more deeply, if at all, than one that traps itself in the perfect crystal, which gains perhaps 0.41 eV with its self-interaction avoided. So it may belong or pass to the host, and those charges may not be stable. In our tests on oxides of Zn, Cd or main-group metals, DD-RSH-CAM's gap was usually wider than the measured one, in nine of them by 0.7 eV on average. So this gap may be too wide, and levels may lie nearer one edge or both than is given.", "The search can miss holes that are trapped on separate anions, and the hybrid was given a further start for them only where its notes say so, on one choice of atoms. So a state with several holes may lie lower than any here, by some tenths of an eV or more, which would move or add levels on the valence band's side."]}, "run_times": ["HSE06 single point, with a search for lower states, in our DFT code, 2 runs (80 atoms): 388 to 4,089 s each on 8 vCPUs (AMD EPYC, Intel Xeon).", "HSE06 relaxation, with a search for lower states, in our DFT code, 15 runs (80 atoms): 232 to 8,574 s each on 8 vCPUs (AMD EPYC, Intel Xeon).", "HSE06 band edges of the host in our DFT code (40 atoms): 54 s on 16 vCPUs (AMD EPYC).", "HSE06 relaxation of the host's own cell in our DFT code (40 atoms): 318 s on 8 vCPUs (Intel Xeon).", "HSE06 band edges of the host in our DFT code (40 atoms): 151 s on 8 vCPUs (Intel Xeon).", "DD-RSH-CAM single point, with a search for lower states, in our DFT code, 2 runs (80 atoms): 528 to 5,833 s each on 8 vCPUs (AMD EPYC, Intel Xeon).", "DD-RSH-CAM relaxation, with a search for lower states, in our DFT code, 13 runs (80 atoms): 414 to 27,427 s each on 8 vCPUs (AMD EPYC, Intel Xeon).", "DD-RSH-CAM band edges of the host in our DFT code (40 atoms): 93 s on 16 vCPUs (AMD EPYC).", "DD-RSH-CAM relaxation of the host's own cell in our DFT code (40 atoms): 278 s on 8 vCPUs (AMD EPYC).", "DD-RSH-CAM band edges of the host in our DFT code (40 atoms): 675 s on 8 vCPUs (Intel Xeon).", "HSE06 single point of a reference in our DFT code, 2 runs (2 atoms): 32 to 45 s each on 8 vCPUs (AMD EPYC).", "r²SCAN single point, with a search for lower states, in our DFT code, 9 runs (80 atoms): 51 to 695 s each on 8 vCPUs (AMD EPYC, Intel Xeon).", "r²SCAN single point of a reference in our DFT code, 2 runs (2 atoms): 10 to 11 s each on 8 vCPUs (AMD EPYC, Intel Xeon).", "G₀W₀ of the host in our DFT code (40 atoms): 73 s on 16 vCPUs (Intel Xeon).", "G₀W₀ of a doped supercell in our DFT code (80 atoms): 312 s on 16 vCPUs (AMD EPYC)."]}